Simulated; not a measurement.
{"formula": "MgSn(PO4)2", "space_group": "C2/m", "property": "elastic stiffness", "method": {"name": "r²SCAN, from the stresses under strains of about 1% with the atoms relaxed, at 0 K", "program": "dft", "known_error": "In our tests of r²SCAN on semiconductors and insulators without moments, the bulk modulus was typically 6% from the measured one (167 crystals), and the shear modulus 4%, mostly too high (57)."}, "notes": ["The constants are the independent ones, in Voigt's notation, with x along a and y in the plane of a and b.", "The first three moduli are a polycrystal's, as Hill's means of Reuss's and Voigt's bounds, and they give the sound speeds and the Debye temperature. The hydrostatic bulk modulus is a single crystal's, in the limit of zero pressure. The minimum conductivity is Cahill's estimate of what vibrations alone would carry in the same solid fully disordered, at high temperature, and isn't the crystal's.", "An elastically stable crystal can still have unstable vibrations.", "The values leave out spin–orbit coupling.", "The remaining notes are on the crystal's structure and ground state.", "The gap in r²SCAN is typically 20 to 30% too narrow, by our tests."], "structure": {"cell": {"a": 7.917, "b": 5.265, "c": 6.558, "beta": 91.28}, "sites": [["Mg", "2a", 0, 0, 0], ["Sn", "2c", 0, 0, 0.5], ["P", "4i", 0.3488, 0, 0.2544], ["O", "4i", 0.2432, 0, 0.0644], ["O", "4i", 0.2499, 0, 0.4537], ["O", "8j", 0.0347, 0.2584, 0.7385]], "relaxed_in": "r²SCAN", "starting_structure": "a calculated one, made by putting other elements into a structure from the Materials Project or the Crystallography Open Database and relaxing it with the learned potential PET-OMat"}, "values": {"bulk_modulus_GPa": 89.1, "shear_modulus_GPa": 66.0, "young_modulus_GPa": 159, "poisson_ratio": 0.2, "elastically_stable": true, "elastic_constants_GPa": {"C11": 156, "C12": 71.3, "C13": 32.1, "C22": 291, "C23": 56.2, "C33": 130, "C44": 67.2, "C55": 77.2, "C66": 60.0, "C15": 17.1, "C25": 16.9, "C35": 25.4, "C46": 10.2}, "density_g_per_cm3": 4.05, "hydrostatic_bulk_modulus_GPa": 78.7, "bulk_modulus_bounds_GPa": [78.7, 99.6], "shear_modulus_bounds_GPa": [63.4, 68.7], "universal_anisotropy_index": 0.69, "bulk_over_shear_modulus": 1.35, "young_moduli_along_x_y_z_GPa": [134, 244, 112], "linear_compressibilities_along_x_y_z_per_TPa": [4.9, 1.16, 6.64], "longitudinal_sound_speed_km_per_s": 6.62, "transverse_sound_speed_km_per_s": 4.04, "mean_sound_speed_km_per_s": 4.46, "debye_temperature_K": 590, "minimum_lattice_thermal_conductivity_W_per_m_K": 1.6}, "ground_state": {"method": "r²SCAN", "program": "dft", "energy_above_hull_meV_per_atom": 11, "magnetic_order": "none"}, "run_times": {"this_property": ["r²SCAN relaxation in a fixed cell for the elastic constants, 9 runs (12 atoms, 144 k-points): from 7 s (2 steps) to 18 s (5 steps) on 16 vCPUs (AMD EPYC), summing to 1.9 min."]}}